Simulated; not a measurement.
{"subject": "Diffusion of one Ru adatom on one layer of pseudomorphic Co on Rh(111)", "series": ["Adatoms on one layer of pseudomorphic Co on Rh(111), in which the adatom changes", "Ru adatoms on Rh(111), with a pseudomorphic cap beneath them, in which the cap changes"], "substrate": "The cell has Co₁₆Rh₄₈ and one adatom, in 10.69 × 10.69 Å at 60°, and is 22.1 Å high. It was cut from the fcc crystal (a = 3.780 Å in PBEsol), with close-packed rows along x, and its lowest 32 atoms are held. The added element's arrangement is a chosen model, begun on the sites that continue the metal's own stacking, and wasn't compared with others, such as mixed, clustered or misfitted ones. In PBEsol the slab's moments of over 0.3 μB are all parallel. The clean slab was relaxed in each semilocal method, also from one random shake, which found nothing lower by over 0.02 eV. No other reconstruction was tried, whatever the real face does.", "method": {"PBEsol": "Plane-wave PAW in the DFT code, with a cutoff of 420 eV (the middle of a smooth one), 3 × 3 k-points centred on Γ, Gaussian smearing of 0.15 eV extrapolated to zero, and a dipole correction. Spin is collinear, with a free moment. Each site and saddle is converged to 0.03 eV/Å on DFT's own forces, and each saddle's DFT curvature along its path is negative or nearly zero, unless a doubt says otherwise. Forces had an SCF tolerance of 1e-6 eV an atom, which is looser than the default. Each energy had the default, and the program's search for lower electronic states. In a magnetic slab that search keeps the order of the slab's moments.", "r²SCAN+rVV10": "Converged in the same way at its own lattice constant (+0.2%), with a cutoff of 510 eV. Its points began at PBEsol's, and it had no search of its own for other sites or paths.", "RPBE": "Converged in the same way at its own lattice constant (+1.9%), with a cutoff of 420 eV. Its points began at PBEsol's, and it had no search of its own for other sites or paths.", "search": "The learned potential PET-OMat-S v1.0.0, corrected to this case's 39 PBEsol points, proposed the structures. From 6 unlike places it found 2 sites and traced 2 paths between sites, and 1 exchange with one surface atom, of which DFT followed the lowest if it came within about 0.6 eV of the hops. Every energy here is DFT's, but which sites a saddle joins, and the stability of each point in other directions, rest on that corrected potential.", "left_out": "The energies have no zero-point or thermal part, and no spin–orbit coupling. The cell is neutral, and the surface has no defects but those named."}, "known_errors": ["No measurement on a strained, capped, alloyed or partly covered metal was compared. Against 87 measured barriers on flat faces, mostly of metals, r²SCAN+rVV10's median error is 26% (0.08 eV), more often too high than too low, which misses our mark of 20%. Between cases that share an adatom or a substrate and differ by over 0.1 eV, it has the right order in 169 of 186 pairs, with a mean error of 47% of the mean difference. The measurements have errors too, and those of different laboratories sometimes differ severalfold. On the 67 that all three have, the median errors are 25% in r²SCAN+rVV10, 26% in PBEsol and 19% in RPBE.", "Against 26 measured adsorption energies of metal atoms, nearly all on metals, r²SCAN+rVV10's median error is 26% (0.53 eV; always guessing the measured median gives 15%), and it binds too strongly in 21. That misses our mark of 10%.", "A harder search from other starts, begun on another potential, was made for 24 random cases of this sort. It changed none of 31 barriers by over 0.03 eV, and 2 more had a value in only one of the searches. Rearranged structures are only met by chance, and it met one over 0.1 eV below the usual search's lowest in 1 of those cases. In one its lowest site was 1.6 eV (20%) higher.", "In 15 random cases on flat metals, two more layers with a finer k-mesh and more vacuum changed barriers by a mean of 0.01 eV (2% of their mean size) and at most 0.03 eV, and adsorption energies by a mean of 0.04 eV (1% or less of their mean size) and at most 0.14 eV. In 1 case the larger cell gave no barrier. In one more the two cells' lowest sites were unlike structures, 2.8 eV apart.", "In 11 random cases on flat metals, a wider cell changed barriers by a mean of 0.01 eV (3% of their mean size) and at most 0.07 eV, and adsorption energies by a mean of 0.04 eV (1% of their mean size) and at most 0.11 eV. In one more the two cells' lowest sites were unlike structures, 1.1 eV apart."], "meanings": "An adsorption energy is from the clean slab and the free atom, and is negative where the atom binds. A barrier for hopping is the highest saddle on the lowest route that was found from the adatom's lowest site to a copy of it, less that site's energy. A structure counts as rearranged, and not as a site, if an atom of the slab has left its place, or if the adatom lies over 2 Å below where it would touch the slab from above (by covalent radii).", "energies_eV": {"barrier for hopping, in the easiest direction": {"PBEsol": 0.497, "r²SCAN+rVV10": 0.156, "RPBE": 0.048}, "adsorption energy": {"PBEsol": -6.458, "r²SCAN+rVV10": -5.29, "RPBE": -4.566}}, "not_found": ["PBEsol has no barrier for exchange with a surface atom, as it didn't converge on a saddle at the top of the path."], "agreement_between_methods": ["The barrier for hopping spans 0.449 eV among these 3 methods, or 192% of their mean size.", "The adsorption energy spans 1.892 eV among these 3 methods, or 35% of their mean size.", "They agree on the sign of each energy that more than one of them gives."], "rates_per_second": {"about": "At 25, 100, 250 and 400 °C, for crossing one copy of that saddle from the site that its barrier counts from, by transition-state theory with no tunnelling or recrossing. The prefactors haven't been checked against measurements, and an error of 0.1 eV in a barrier changes a rate 49-fold at 25 °C and 5.6-fold at 400 °C.", "hopping, in the easiest direction": {"prefactor": "6.2e12, 7.8e12, 1.1e13, 1.4e13 (assumed to be kT/h, so these rates may be tenfold off or more)", "note": "The barrier is under 3 kT from 25 °C in RPBE, and from 400 °C in r²SCAN+rVV10. The motion is then no longer by separate hops, and the rate is only a scale.", "PBEsol": "2.5e4, 1.5e6, 1.8e8, 2.7e9", "r²SCAN+rVV10": "1.4e10, 6.1e10, 3.4e11, 9.5e11", "RPBE": "9.6e11, 1.7e12, 3.8e12, 6.1e12", "fastest_over_slowest": "3.9e7, 1.2e6, 2.1e4, 2.3e3"}}, "routes_in_PBEsol": {"barrier for hopping, in the easiest direction": "Routes of this height span the whole plane. On the corrected potential one of them has 2 moves, of 1.7 and 1.7 Å, and advances by (1.3, -2.3) Å."}, "sites_and_saddles_in_PBEsol": {"lowest site": {"place": "an hcp hollow (above an atom of the second layer)", "nearest_neighbours_A": "3 Co at 2.22, 1 Rh at 2.61", "height_over_the_clean_slab's_outermost_atom_A": 0.65, "most_displaced_atom_of_the_slab": "Co, by 0.58 Å", "adatom's_Bader_charge_e": -0.1, "adatom's_Hirshfeld_moment_muB_along_the_top_layer's": 0.29, "change_in_the_work_function_eV": 0.07, "atoms_around_the_adatom_A": "Ru 0.00 0.00 0.00; Co 1.84 1.06 -0.63; Co 0.00 -2.12 -0.63; Co -1.84 1.06 -0.63; Rh 0.00 0.00 -2.61; Co 2.65 -1.53 -0.63; Co 0.00 3.06 -0.63; Co -2.65 -1.53 -0.63; Rh 2.68 -0.02 -2.65; Rh 1.33 2.33 -2.65; Rh 1.35 -2.32 -2.65; Rh -1.36 -2.32 -2.65; Rh -1.33 2.33 -2.65; Rh -2.69 -0.02 -2.65"}, "saddle of the hop": {"energy_over_the_lowest_site_eV": 0.497, "place": "an fcc hollow (above no atom of the second layer)", "nearest_neighbours_A": "2 Co at 2.26, 1 Co at 2.33", "height_over_the_clean_slab's_outermost_atom_A": 1.48, "most_displaced_atom_of_the_slab": "Co, by 0.25 Å", "adatom's_Bader_charge_e": -0.15, "adatom's_Hirshfeld_moment_muB_along_the_top_layer's": 1.51, "change_in_the_work_function_eV": -0.21, "adatom's_rough_share_of_the_motion_along_the_path": 0.49, "atoms_around_the_adatom_A": "Ru 0.00 0.00 0.00; Co 1.58 -0.68 -1.47; Co -1.58 -0.68 -1.47; Co 0.00 1.83 -1.45; Co 0.00 -2.87 -1.44; Co -2.66 1.69 -1.46; Co 2.66 1.69 -1.46; Rh 0.00 -1.38 -3.44; Rh 1.33 0.91 -3.46; Rh -1.33 0.91 -3.46"}, "end of the exchange": {"nearest_neighbours_A": "1 Co at 2.38, 2 Rh at 2.58, 2 Co at 2.61, 1 Rh at 2.62, 2 Co at 2.70", "height_over_the_clean_slab's_outermost_atom_A": 0.1, "most_displaced_atom_of_the_slab": "Co, by 2.39 Å, with its neighbours 2 Co at 2.20, 1 Ru at 2.38 Å", "place": "in the place of the atom that it pushed out", "adatom's_Bader_charge_e": -0.13, "adatom's_Hirshfeld_moment_muB_along_the_top_layer's": 0.59, "change_in_the_work_function_eV": -0.19, "atoms_around_the_adatom_A": "Ru 0.00 0.00 0.00; Co 1.66 -0.96 1.41; Rh -1.28 -0.81 -2.09; Rh 0.07 1.51 -2.09; Co -1.28 2.28 -0.09; Co -2.61 -0.03 -0.09; Rh 1.40 -0.81 -2.07; Co -1.29 -2.37 -0.08; Co 1.41 2.30 -0.08; Co 1.37 -2.55 -0.08; Co 2.90 0.09 -0.08; Rh -2.61 1.51 -2.09; Rh 0.04 -3.12 -2.10; Rh 2.73 1.52 -2.10"}}, "clean_surface": {"work_function_eV": {"PBEsol": 4.93, "r²SCAN+rVV10": 4.7, "RPBE": 4.53}, "top_layer's_d_band_centre_from_the_Fermi_level_eV": {"PBEsol": {"Co": -1.33}}, "largest_Hirshfeld_moment_of_an_atom_muB": {"PBEsol": 1.87, "r²SCAN+rVV10": 2.09, "RPBE": 1.96}}, "free_atom": {"moment_muB": {"PBEsol": 4.0, "r²SCAN+rVV10": 4.0, "RPBE": 4.0}}, "notes_on_the_results": {"doubts": ["At the lowest site the atom lies at least partly within the top layer, so it is no ordinary adatom, and a hop's barrier includes its climb out.", "The methods give the adatom unlike spins at its lowest site, with 0.3 μB in PBEsol, 2.0 μB in r²SCAN+rVV10 and 1.7 μB in RPBE."]}, "run_times": ["r²SCAN+rVV10 relaxation of a bulk metal in the DFT code (1 atoms): 9 s on 8 vCPUs (AMD EPYC).", "r²SCAN+rVV10 relaxation of a clean slab (64 atoms): 2,576 s on 16 vCPUs (AMD EPYC).", "PBEsol relaxation of a bulk metal in the DFT code (1 atoms): 8 s on 8 vCPUs (AMD EPYC).", "PBEsol relaxation of a clean slab, 2 runs (64 atoms): 68 to 389 s each on 16 vCPUs (AMD EPYC).", "search for sites and paths on the learned potential PET-OMat-S v1.0.0 (65 atoms): 120 s on 8 vCPUs (Intel Xeon).", "PBEsol single points that steer the search in the DFT code, 7 runs (65 atoms): 254 to 529 s each on 16 vCPUs (AMD EPYC, AMD EPYC 9755, Intel Xeon).", "search for sites and paths on the learned potential PET-OMat-S v1.0.0, corrected to the DFT points so far, 4 runs (65 atoms): 149 to 219 s each on 8 vCPUs (AMD EPYC).", "PBEsol points that settle a minimum, and its search for lower states, in the DFT code, 3 runs (65 atoms): 427 to 582 s each on 16 vCPUs (AMD EPYC 9755, Intel Xeon).", "PBEsol points that settle a saddle, and its search for lower states, in the DFT code, 4 runs (65 atoms): 559 to 1,217 s each on 16 vCPUs (AMD EPYC, Intel Xeon).", "PBEsol single point of a clean slab, with the search for lower states, in the DFT code (64 atoms): 314 s on 16 vCPUs (AMD EPYC).", "PBEsol states of a free atom in the DFT code (1 atoms): 14 s on 8 vCPUs (AMD EPYC).", "r²SCAN+rVV10 single point of a clean slab, with the search for lower states, in the DFT code (64 atoms): 1,077 s on 16 vCPUs (AMD EPYC).", "r²SCAN+rVV10 states of a free atom in the DFT code (1 atoms): 43 s on 8 vCPUs (AMD EPYC).", "r²SCAN+rVV10 points that settle a minimum, and its search for lower states, in the DFT code (65 atoms): 3,415 s on 16 vCPUs (Intel Xeon).", "r²SCAN+rVV10 points that settle a saddle, and its search for lower states, in the DFT code (65 atoms): 2,217 s on 16 vCPUs (AMD EPYC).", "RPBE relaxation of a bulk metal in the DFT code (1 atoms): 8 s on 8 vCPUs (AMD EPYC).", "RPBE relaxation of a clean slab, 2 runs (64 atoms): 121 to 280 s each on 16 vCPUs (AMD EPYC, Intel Xeon).", "RPBE single point of a clean slab, with the search for lower states, in the DFT code (64 atoms): 278 s on 16 vCPUs (AMD EPYC).", "RPBE states of a free atom in the DFT code (1 atoms): 16 s on 8 vCPUs (AMD EPYC).", "RPBE points that settle a minimum, and its search for lower states, in the DFT code (65 atoms): 537 s on 16 vCPUs (AMD EPYC).", "RPBE points that settle a saddle, and its search for lower states, in the DFT code (65 atoms): 570 s on 16 vCPUs (AMD EPYC)."]}